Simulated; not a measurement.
{"formula": "Y2Te3", "space_group": "R-3m", "property": "point defect", "of": {"defect": "Y vacancy"}, "method": {"name": "r²SCAN+rVV10 supercell at one k-point, searched from several starting structures in PBEsol, corrected for its size, and set against HSE06's band edges", "program": "VASP 6.6.1, with our DFT code for the band edges and the permittivity, and pydefect 0.10.1 for the correction", "known_error": "This sort of defect wasn't checked systematically, but donors' levels deeper than 0.1 eV were 0.4 eV from measured ones on average, and anion vacancies' 0.6 eV, and localised holes were up to 0.8 eV too deep; formation energies were 0.5 eV off for Schottky and Frenkel pairs, nearly all in halides, and a like calculation of neutral oxygen vacancies was 0.8 eV off."}, "notes": ["Charges from +3 to −3 were calculated, in a supercell of 50 atoms whose images lie 11.5 Å apart. There, at one mean-value k-point, away from Γ, VASP relaxed 48 defect structures with PBEsol, and then, with r²SCAN+rVV10, the best at each charge that the defect held. A relaxation stops, often at its first step in the second functional, once it is predicted to gain under 4 meV more in the first or 8 meV in the second, and that gain is counted. One that runs out of steps may have up to 50 meV left. The size correction (after Kumagai and Oba) uses a static permittivity of 7.7 to 17.2 by axis.", "At a charge of −1 or above, the vacancy's holes can bond the anions around it in many ways. So further starting structures brought those anions together, or moved one towards the empty site. The most promising new structures, if any, were also relaxed in r²SCAN+rVV10, and count where it finds them clearly lower. A still lower one isn't ruled out.", "Only the nearest neighbours are listed, so longer bonds may be left out.", "The remaining notes are on the crystal's structure and ground state.", "The gap in r²SCAN+rVV10 is typically 20 to 30% too narrow, by our tests.", "With spin–orbit coupling a gap in r²SCAN+rVV10 is usually too narrow, so it needn't be nearer the real one than the gap without."], "caution": "Some of these results are doubtful; see the notes after them.", "structure": {"cell": {"a": 4.365, "c": 31.413}, "sites": [["Y", "6c", 0, 0, 0.3969], ["Te", "3a", 0, 0, 0], ["Te", "6c", 0, 0, 0.2196]], "relaxed_in": "r²SCAN+rVV10", "starting_structure": "a calculated one from the Alexandria database"}, "values": {"host_band_gap_eV": 1.51, "stable_charges": [1, -2, -3], "further_charges_may_be_stable": true, "transition_levels": [{"charges": "+1/-2", "above_valence_band_eV": 0.62, "below_conduction_band_eV": 0.89}, {"charges": "-2/-3", "above_valence_band_eV": 1.01, "below_conduction_band_eV": 0.5, "kind": "hole localised at the defect"}], "formation_energy_with_fermi_level_at_valence_band_top_eV": {"+3": 2.44, "+2": 1.89, "+1": 1.65, "0": 2.67, "-1": 2.93, "-2": 3.51, "-3": 4.52}, "formation_energy_with_fermi_level_in_mid_gap_eV": 2.0, "growth_for_these_energies": {"favours_the_defect": "most", "chemical_potentials_from_elements_at_0_K_eV": {"Y": -3.55}, "in_equilibrium_with": ["solid YTe₂ from Alexandria"]}, "opposite_growth": {"chemical_potentials_from_elements_at_0_K_eV": {"Y": -3.1}, "in_equilibrium_with": ["solid Y₃Te₄ (structure by analogy)"], "adds_to_formation_energy_eV": 0.45}, "unpaired_electrons": {"+1": 0, "-2": 1, "-3": 0}}, "ground_state": {"method": "r²SCAN+rVV10", "program": "our DFT code", "energy_above_hull_meV_per_atom": 74, "magnetic_order": "none"}, "notes_on_the_results": {"notes": ["Aligned by the mean electrostatic potential, HSE06's valence-band top lies 0.20 eV below r²SCAN+rVV10's, and its conduction-band bottom 0.10 eV above r²SCAN+rVV10's, whose gap is 1.22 eV with the supercell's settings. These values leave out spin–orbit coupling, which narrows the ground state's gap by 0.21 eV. Unless it is said below, a deep level stays put while those edges move, so its depth changes by that edge's shift.", "The level (+1/−2) takes more than one electron at once (negative U), and there the charge 0 lies 0.40 eV higher and −1 lies 0.04 eV higher. At the level (−2/−3) the hole is localised on a single Te (one with 2 Y neighbours). Its energy is taken from the orbital that it empties, in the distorted cell with that orbital filled, since r²SCAN would spread it out, and moves with the valence-band top from r²SCAN to HSE06. In our tests holes that spread this far over their neighbours came out 0.2 to 0.3 eV too deep in a cell of the usual size.", "At a charge of −3, its 6 nearest Te (at first 2.97 to 3.22 Å away) move by under 0.05 Å on average. At a charge of +1, one Te atom nearby moves 2.5 Å, into the empty site, and then has 2 Te at 2.82 Å. At a charge of −2 the defect has the localised hole. 52% of its orbital is on one Te, with 6% on one Y nearby. The Te's 2 bonds to Y, of 2.87 Å, lengthen by 0.14 Å.", "At a charge of +3 it or the atoms near it can rearrange, but the best such structure that was found misses being stable by 0.79 eV where it comes nearest: one Te atom nearby moves 3.4 Å, into the empty site, and then has 3 Te at 2.77 to 3.07 Å.", "The following capture's numbers are only for information, and aren't settled, since the carrier is loosely trapped, and in GaN such a one's emission came out 0.8 eV too low. At a charge of −2 the defect can capture an electron from the conduction-band bottom, which frees 0.50 eV. The atoms then move, by 2.5 amu^½ Å in mass-weighted distance, and give 0.27 eV to phonons, so the emission peaks at 0.24 eV. Of that relaxation, 0.09 eV is the correction for the cell's size, mostly for the ions' polarisation beyond it. The motion and its forces are only those within the cell. By the forces that set off that motion, the phonons' mean energy is 20 meV, and so the Huang–Rhys factor is 13. That makes the band 0.17 eV wide at half its height in the cold, and 0.28 eV at 300 K. The two states' parabolas cross 0.05 eV up, which is the classical barrier to capture without light. Any error in HSE06's gap passes into these energies.", "The remaining notes are on the crystal's structure and ground state.", "The crystal lies 74 meV per atom above another structure of this formula, one from the Materials Project in space group Fddd."]}, "run_times": {"this_property": ["Our DFT code, r²SCAN single point, 2 runs (5 atoms): 5 s (64 k-points) and 9 s (338 k-points) on 4 vCPUs (Intel Xeon).", "Our DFT code, r²SCAN single point with band energies, 4 runs (5 atoms): from 7 s (64 k-points, bands at 19 k-points) to 9 s (64 k-points, bands at 49 k-points) on 4 vCPUs (Intel Xeon), summing to 31 s.", "Our DFT code, HSE06 single point with band energies (5 atoms, 100 k-points, bands at 4 k-points): 80 s on 16 vCPUs (Intel Xeon).", "Our DFT code, r²SCAN DFPT Γ-point phonons, permittivity and Born charges with their ground state (5 atoms, 100 k-points, 500-point k-mesh for the density and further k-points of its own for the field's response): 71 s on 16 vCPUs (Intel Xeon).", "pydefect, finite-size charge corrections, 62 runs: 2 to 5 s each on 4 vCPUs, summing to 2.7 min.", "Its runs, timed or not, include those on the perfect crystal, and any on an element, but not those behind its hull of competing phases."]}}